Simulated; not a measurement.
{"film": "amorphous In–Ga–Zn oxide (In:Ga:Zn = 1:4:1)", "defect": "one added O", "series": "Added O atoms in amorphous In–Ga–Zn oxide (In:Ga:Zn = 1:4:1), from site to site", "method": "Plane-wave PAW DFT in our DFT code, at the one k-point (¼, ¼, ¼) and at the film's own fixed lattice. r²SCAN found the structures, with the middle of a smooth cutoff at 330 eV in the searches and then at 540 eV. HSE06, DD-PBE0 and HISS are single points at those structures, at 510 eV. DD-PBE0 has 1/ε∞ = 0.294 of exact exchange, by the film's calculated ε∞, and HISS is a double range-separated hybrid. An even number of electrons was relaxed without spin, and then tested for a lower magnetic state in r²SCAN, but in the hybrids only at a peroxide's saddles with a narrow gap. \"HSE06, relaxed\" is no single point, but has each structure converged again in HSE06. At each charge DFT relaxed starting structures about the site. Where a first round of those gave a form of the wanted sort, with an even number of electrons, a learned potential proposed more. The lowest form of that sort was taken, which needn't be the lowest in the cell. Where hops were searched, it then settled, step by step, into any lower minimum that it reaches with its charge kept, either over less than 0.2 eV or, if that minimum is no hop away, by a way no higher than its lowest hop. The film wasn't annealed about it. At −2 the added O is an oxide ion like the rest, and is taken to be the one that is left over when all O are matched to the perfect film's sites by the least movement. At 0 two O are bonded, as a peroxide. The first starts lay within about 3.5 Å of the chosen O, and were followed wherever they relaxed to. The charge −1, which has one hole within 4.2 Å of the added O, was searched from their forms. A single hole counts as trapped if two atoms have at least 0.45 of its spin in r²SCAN, by Hirshfeld's moments. r²SCAN tends to spread a hole, and to distort the film too little about it. It may find none where a hybrid would, and the hybrids' single points may bind one too weakly. That, or a missed form, would make the correlation energy U too low. So a hole was also relaxed in HSE06 directly, with the metals pushed back from one O near the defect, and the spin set there. It began from r²SCAN's lowest minimum, or from the form with no hole, and r²SCAN's starts may include its result. In \"HSE06, relaxed\", levels and comparisons between sites take the lower of the two forms, unless that hole went over 4.2 Å away. Where it's over 0.1 eV the lower, those comparisons leave out the other methods' values that involve this charge, as a film's means always do. They leave out those values in every method where HSE06's hole didn't stay at the defect, and r²SCAN's lies over 0.2 eV above one that spread or went elsewhere. A formation energy has the Fermi level at the same method's conduction edge, counts O from ½O₂ at rest, and has Kumagai and Oba's correction for a charge's images. A level (q/q′) is the Fermi level at which those charges' lowest forms tie. Unless they say otherwise, levels are counted from the same method's conduction edge in the perfect cell, with its atoms at rest, so a positive one is in the band. The valence edge is that cell's highest filled level, and a level under it means that the holes would rather be in the band. Two charges' forms may lie at different places, and what is calculated from both then includes the energy of that move. The edges are from a 2×2×2 mesh through Γ. Electrons that spread over more than a quarter of the atoms are the band's, and give no value. Atoms' charges and spins, lengths and harmonic wavenumbers are r²SCAN's, the last with all but the defect's own atoms held. A free energy adds the ideal gases, those atoms' modes and an O₂'s spin states, less the chosen O's three modes for each O of the film that those atoms include or replace, and no other change in the film's vibrations or edges. To see whether the glass itself had relaxed, each of r²SCAN's forms was undone and relaxed, which can miss a gain. A form one hop away wasn't, and may include one. It's the end of a hop that was recorded, and others may end lower. In, Ga and Zn count as bonded to O, F or N within 2.65, 2.35 and 2.5 Å, and to Cl within 0.35 more. Two anions are bonded within 2.1 Å, or 2.3 with Cl. A metal's count of O leaves out an added O₂. Its bond to O is broken or made if it passes that length by 0.15 Å on both sides. Coordinates are in Å from the middle of the defect's anions, or from the O that has most of a lone hole, as are a form's distances to the chosen site and to other forms. The film's change leaves out any atom that is added or taken out, with its bonds.", "film's_making": "The film is modelled by 8 cubic, periodic and stoichiometric cells of 174 atoms, with no surface and no hydrogen of their own. A learned potential cooled each from a melt, at 10 K/ps from 1,900 to 700 K, at no pressure. r²SCAN relaxed the cells to zero pressure, though a cube keeps a shear stress of about 1 GPa, and aged them: it put a vacancy (neutral, and +2) or a proton at each O, or a hydride beside each metal atom, relaxed, undid that and relaxed again, and kept any form that was over 0.04 eV lower with no O–O or metal–metal bond. A wider search can still find lower ones. A sputtered or ALD film isn't made so, and its structure may differ.", "known_errors": "At 30 sites of ten such defects in three compositions, r²SCAN's search was repeated with up to twice the starts and other random shakes. Of their 55 forms, 51 kept their energy within 0.05 eV. The other four differed by 0.3 to 0.5 eV (20 to 35% of r²SCAN's mean gap), two each way, so a search can miss a lower form. In cells four times as large, relaxed again in r²SCAN at the lower cutoff and with no new search, 55 formation energies moved by 0.13 eV, and 39 levels by 0.12 (root mean squares; both about 9% of that gap). Those of charged added O, of two holes and of two trapped electrons moved by up to 0.5. At the same structures, 16 r²SCAN levels differed in VASP by 0.04 eV, and 47 formation energies by 0.08 (root mean squares; 3 and 6% of that gap). From each method's conduction edge, 27 two-electron levels of added O, and of N, F or Cl in an O's place, lay on average 0.60 eV higher in r²SCAN than in the RPA with G₀W₀'s edge, and 0.42 higher in HSE06 (20 and 14% of G₀W₀'s gap). DD-PBE0's and HISS's differed from the RPA's by 2 and 4% of it (root mean squares).", "lab_check": "No energy or level of this defect in an amorphous film was compared with a measurement, so those and their trends with composition are unchecked. We found no sound measured energy of a peroxide of In, Ga or Zn. In crystals, the enthalpies of making Li₂O₂, SrO₂ and BaO₂ from their metals' oxides and O₂ were compared with measured ones, at 298 K and with r²SCAN's harmonic modes. HSE06's were too high by 0.29 eV for each added O (a root mean square; 49% of their size), which misses our bar of 0.2 eV, DD-PBE0's by 49%, HISS's by 41% and r²SCAN's by 27%. HSE06's changes between metals were off by 17% of the measured changes, within our bar of 50%. HSE06's gap of amorphous InGaZnO₄ is 21% under measured ones, and DD-PBE0's and HISS's are 8 to 9% over.", "cell": {"atoms": "In12 Ga48 Zn12 O102", "side_Å": 12.8, "film's_density_g/cm³": 5.53}, "site": "cell 8, site 73, an O that was chosen at random, apart from its cell's others", "cell's_gap_eV": {"r²SCAN": 1.56, "HSE06": 2.76, "DD-PBE0": 3.91, "HISS": 3.7, "HSE06, relaxed": 2.81}, "calculated_static_permittivity_in_the_correction": 11.9, "charges": [{"charge": "0", "starting_structures": "45", "it_is": "a peroxide ion", "bonds": ["O–O at 1.497 Å"], "its_anions": [{"atom": "O", "its_metals_(and_how_many_O_each_has)": "Ga at 1.84 Å (4 O), Zn at 2.04 Å (4 O)", "Bader_charge_e": -0.74}, {"atom": "O", "its_metals_(and_how_many_O_each_has)": "In at 2.22 Å (6 O), Ga at 2.28 Å (6 O)", "Bader_charge_e": -0.7}], "from_the_chosen_site_Å": 3.97, "film's_change": {"furthest_move": "O by 0.59 Å", "move_over_0.5_Å": "3 O", "bonds_broken": "1 In–O, 1 Ga–O and 1 Zn–O", "bonds_made": "1 In–O"}, "atoms_within_3.5_Å_xyz": "O 0.31 0.31 -0.61; O -0.31 -0.31 0.61; Ga -1.07 -0.07 -1.77; Zn 1.82 1.57 -0.05; In -0.34 0.87 2.49; O 1.76 1.12 1.83; Ga -2.24 -1.51 0.79; O -2.18 -1.40 -1.12; O -1.64 2.18 1.46; O -1.49 -1.08 2.51; O -2.18 1.43 -1.77; O 1.94 -2.52 -0.58; O -0.93 -3.08 0.68; Ga -0.24 -2.37 2.28", "its_own_atoms'_wavenumbers_cm⁻¹": [814, 639, 446, 274, 265, 183], "formation_energy_eV": {"r²SCAN": 0.92, "HSE06": 1.14, "DD-PBE0": 1.14, "HISS": 1.12, "HSE06, relaxed": 1.14}, "to_add_for_a_free_energy_eV": {"against": "0.2 bar of O₂"}}, {"charge": "−1", "starting_structures": "9, of which 1 trapped their charge on other atoms and 7 spread the hole over many atoms", "its_anions": [{"atom": "O", "its_metals_(and_how_many_O_each_has)": "Ga at 1.84 Å (4 O), Ga at 1.98 Å (6 O)", "Bader_charge_e": -0.98, "spin": 0.55}], "atoms_with_at_least_0.1_of_the_hole's_spin": [{"atom": "O", "its_metals_(and_how_many_O_each_has)": "Ga at 1.84 Å (4 O), Ga at 1.98 Å (6 O)", "Bader_charge_e": -0.98, "spin": 0.55, "is_the_defect's_own_atom": true}, {"atom": "O", "its_metals_(and_how_many_O_each_has)": "Ga at 1.83 Å (5 O), Ga at 1.94 Å (6 O), Ga at 2.00 Å (5 O)", "Bader_charge_e": -1.2, "spin": 0.26, "from_the_first_Å": 2.53, "is_the_defect's_own_atom": false}], "from_the_chosen_site_Å": 3.04, "film's_change": {"furthest_move": "Ga by 1.35 Å", "move_over_0.5_Å": "2 Ga and 1 O", "bonds_broken": "2 Ga–O", "bonds_made": "2 Ga–O and 1 Zn–O"}, "atoms_within_3.5_Å_xyz": "O 0.00 0.00 0.00; Ga 0.00 1.83 -0.22; Ga 1.24 -1.37 -0.72; O 2.53 -0.02 -0.17; O -1.79 0.80 -1.79; O -2.14 -1.63 0.19; O 1.03 -2.33 0.93; O 1.26 2.08 1.28; In -0.91 -1.76 1.95; Ga -2.87 -0.10 -0.55; O -0.68 0.13 2.89; O 1.60 -0.48 -2.47; O 0.02 -2.45 -1.70; O 0.61 2.32 -1.86; In 0.01 0.75 -3.12; Ga 0.66 1.39 2.99; O -0.91 3.23 0.59; Ga 3.00 1.11 1.19; O -3.17 1.21 0.69; Ga -1.66 -2.81 -1.17; O 2.23 0.06 2.69", "formation_energy_eV": {"r²SCAN": -0.26, "HSE06": 0.14, "DD-PBE0": -0.28, "HISS": -0.11, "HSE06, relaxed": 0.07}, "of_which_the_images'_correction_in_r²SCAN_eV": 0.1, "the_hole_as_it_relaxed_in_HSE06_directly,_with_that_method's_lengths_and_spins": {"its_anions": [{"atom": "O", "its_metals_(and_how_many_O_each_has)": "Ga at 1.85 Å (4 O), Ga at 2.14 Å (6 O)", "spin": 0.78}], "atoms_with_at_least_0.1_of_the_hole's_spin": [{"atom": "O", "its_metals_(and_how_many_O_each_has)": "Ga at 1.85 Å (4 O), Ga at 2.14 Å (6 O)", "spin": 0.78, "is_the_defect's_own_atom": true}, {"atom": "O", "its_metals_(and_how_many_O_each_has)": "Ga at 1.88 Å (4 O), Ga at 1.90 Å (4 O), In at 2.24 Å (6 O)", "spin": 0.1, "from_the_first_Å": 2.39, "is_the_defect's_own_atom": false}], "from_the_chosen_site_Å": 3.08, "from_the_other_charges'_forms_Å": {"0": 6.2, "−2": 0.2}, "film's_change": {"furthest_move": "Ga by 1.30 Å", "move_over_0.5_Å": "2 Ga and 1 O", "bonds_broken": "2 Ga–O", "bonds_made": "2 Ga–O"}, "formation_energy_eV": {"HSE06, relaxed": 0.06}, "notes": ["This is from a second start. From the first, which isn't counted, the hole went to an O 8.1 Å away, where it lies 0.04 eV lower."]}}, {"charge": "−2", "starting_structures": "39", "it_is": "an oxide ion", "its_anions": [{"atom": "O", "its_metals_(and_how_many_O_each_has)": "Ga at 1.83 Å (4 O), Ga at 1.94 Å (4 O), Ga at 2.04 Å (6 O)", "Bader_charge_e": -1.34}], "from_the_chosen_site_Å": 3.14, "film's_change": {"furthest_move": "Ga by 1.33 Å", "move_over_0.5_Å": "3 Ga and 1 O", "bonds_broken": "3 Ga–O and 1 Zn–O", "bonds_made": "2 Ga–O and 1 Zn–O"}, "atoms_within_3.5_Å_xyz": "O 0.00 0.00 0.00; Ga 0.47 1.76 -0.16; Ga -1.89 -0.06 -0.40; Ga 1.42 -1.31 -0.65; O -1.51 0.71 -2.00; O -1.96 -1.80 0.25; O 2.78 -0.06 -0.19; In -0.65 -1.89 1.98; O 1.27 -2.34 0.95; O 1.63 2.00 1.33; O -0.35 -0.01 2.94; O 0.27 -2.49 -1.63; O -2.73 1.17 0.66; O 0.96 2.23 -1.85; O 1.84 -0.56 -2.46; In 0.29 0.71 -3.15; O -0.52 3.18 0.58; Ga 0.98 1.28 3.01; Ga -1.42 -2.91 -1.16; Zn -1.76 2.12 2.12", "its_own_atoms'_wavenumbers_cm⁻¹": [624, 520, 318], "formation_energy_eV": {"r²SCAN": -1.88, "HSE06": -2.0, "DD-PBE0": -2.95, "HISS": -2.84, "HSE06, relaxed": -2.04}, "of_which_the_images'_correction_in_r²SCAN_eV": 0.39, "to_add_for_a_free_energy_eV": {"against": "0.2 bar of O₂", "100 °C": 0.4}}], "between_the_charges'_forms_in_r²SCAN_Å": {"0 and −1": 6.1, "0 and −2": 6.2, "−1 and −2": 0.3}, "levels_from_the_conduction_edge_eV": {"(0/−2)": {"r²SCAN": -1.4, "HSE06": -1.57, "DD-PBE0": -2.05, "HISS": -1.98, "HSE06, relaxed": -1.59}, "(0/−1)": {"r²SCAN": -1.18, "HSE06": -1.01, "DD-PBE0": -1.42, "HISS": -1.23, "HSE06, relaxed": -1.08}, "(−1/−2)": {"r²SCAN": -1.62, "HSE06": -2.13, "DD-PBE0": -2.67, "HISS": -2.73, "HSE06, relaxed": -2.1}}, "those_levels_over_the_valence_edge_eV": {"(0/−2)": {"r²SCAN": 0.16, "HSE06": 1.19, "DD-PBE0": 1.86, "HISS": 1.72, "HSE06, relaxed": 1.22}, "(0/−1)": {"r²SCAN": 0.38, "HSE06": 1.75, "DD-PBE0": 2.48, "HISS": 2.47, "HSE06, relaxed": 1.73}, "(−1/−2)": {"r²SCAN": -0.06, "HSE06": 0.63, "DD-PBE0": 1.24, "HISS": 0.97, "HSE06, relaxed": 0.71}}, "correlation_energy_U,_the_second_electron's_level_less_the_first's_eV": {"r²SCAN": -0.44, "HSE06": -1.13, "DD-PBE0": -1.24, "HISS": -1.5, "HSE06, relaxed": -1.02}, "stablest_of_these_charges_at_the_conduction_edge,_before_any_hop": {"r²SCAN": "−2", "HSE06": "−2", "DD-PBE0": "−2", "HISS": "−2", "HSE06, relaxed": "−2"}, "those_methods_agree_on_it": true, "notes": ["At charge 0, the film doesn't go back once the defect is undone, but in r²SCAN stays 0.13 eV over where it began.", "At charge −1, the film doesn't go back once the defect is undone, but in r²SCAN stays 0.80 eV over where it began.", "At charge −2, the film doesn't go back once the defect is undone, but in r²SCAN stays 0.80 eV over where it began.", "At charge −1, r²SCAN's search also reached a form that is 0.35 eV lower, but isn't counted, as it spreads its hole over many atoms.", "In r²SCAN the level (−1/−2) is under the valence edge, so that charge's holes would rather be in the band."], "note_on_the_runs": "A run of rough relaxations has up to four, with the time of all and the steps of the longest.", "run_times": ["rough r²SCAN relaxations of a search, in our DFT code, 35 runs (174 to 175 atoms): 201 to 1,602 s each on 4 vCPUs (AMD EPYC, Intel Xeon).", "relaxations with a learned potential, and not DFT, 2 runs (175 atoms): 7 s each on one shared H100.", "r²SCAN relaxation and single point, in our DFT code, 7 runs (174 to 175 atoms): 142 to 493 s each on 8 vCPUs (AMD EPYC, Intel Xeon).", "single points in HSE06, DD-PBE0, HISS, with the search for lower states, in our DFT code, 4 runs (174 to 175 atoms): 38 to 100 s each on one H100.", "HSE06 relaxation and single point, in our DFT code, 6 runs (174 to 175 atoms): 22 to 72 s each on one H100.", "r²SCAN force constants by finite differences, in our DFT code, 3 runs (174 to 175 atoms): 254 to 529 s each on 8 vCPUs (AMD EPYC, Intel Xeon).", "the molecule O₂ in each method, in our DFT code (2 atoms): 68 s on one H200.", "rough r²SCAN relaxations of a search, in our DFT code (174 atoms): 40 s on 8 vCPUs (AMD EPYC).", "single points in r²SCAN, HSE06, DD-PBE0, HISS, with the search for lower states, in our DFT code (174 atoms): 137 s on one H100.", "single points in HSE06, with the search for lower states, in our DFT code (174 atoms): 43 s on one H100."]}